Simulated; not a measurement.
{"subject": "A step of wet etching: the Si–N bond of Si(OH)₃–NHSi(OH)₃, attacked in water by OH⁻, with 3 further water molecules", "context": "The cluster is a free molecule that stands for one site of silicon nitride, with no lattice to hold it. The etchant is met in TMAH, KOH and ammonia baths. Clusters and etchants are crossed systematically, so this needn't be a workable etch, and one step's rate isn't a film's etch rate.", "cluster_smiles": "O[Si](O)(O)[NH:2][Si:1](O)(O)O", "etchant_smiles": "[OH-:3]", "numbered_atoms": "1 is the centre, 2 leaves it, and 3 or an atom like it attacks. Protons on N, O, S and halogens are free to move, so the names are of the starting forms.", "total_charge": -1, "method": {"search": "A learned potential (OrbMol-v2), with a correction for the solvent that we fitted to DFT, searched at random for the complexes, intermediates and saddles, with protons passing directly or by way of the other molecules. It kept only paths on which the named etchant breaks the named bond, though a water may bind the centre too, and which leave the cluster's other bonds whole. So an attack by another of the molecules, on another bond or on a capping group may be faster. Most of that search ran on a quicker network that we taught to copy the potential, which then refined the lowest. All structures are closed shells, so no path by way of radicals, or of the solid's own electrons and holes, was searched.", "structures_and_vibrations": "B3LYP-D4 in PySCF, in a C-PCM continuum of water with SMD's radii (but at least 2 Å for metals), then converged the lowest candidates, followed each saddle downhill to both its ends by relaxations in short steps, and gave the vibrations, by differences of its forces. Its basis is def2-SVP on H to F, and def2-TZVP on heavier atoms without the main groups' f functions, with diffuse functions on N, chalcogens and halogens. Every structure, vibration and energy here is from DFT or beyond. ", "energies": "Final energies are single points by PySCF, in the def2-TZVPD basis with density fitting, in SMD's continuum of water at 25 °C, with SMD18's radii for Br and I and at least 2 Å for each metal. Elements past Kr have def2's scalar-relativistic core potentials, and there is no other relativity, no spin–orbit coupling and no counterpoise correction. The second continuum is C-PCM, with 1.2 times the van der Waals radii (1.32 Å for H, and at least 2.4 Å for metals) and no surface tensions. The values in a vacuum are on the same structures. There most ions with two or more negative charges don't bind their last electrons, which only the basis holds in. CCSD(T) is a composite estimate of its basis limit in a vacuum, with ωB97M-V's solvation energy added: Hartree–Fock in quadruple zeta, MP2's correlation extrapolated from triple and quadruple zeta (both by PySCF), and Psi4's DLPNO-CCSD(T) less its local MP2 in triple zeta, with its normal cut-offs, but for a tight one on pairs and looser ones on triples. The bases are jun-cc-pV(n+d)Z for H, B to F and Al to Cl, cc-pwCVnZ for the d block, and aug-cc-pwCVnZ less its highest diffuse shell for the heavier p block, with core potentials from Cu on. The d block's outer cores and the heavier p block's d shells are correlated, and other cores are frozen. On 14 small reactions of ours, the local approximation was 0.014 eV (0.6% of their mean size) from canonical CCSD(T) on average, and at most 0.04 eV (3%), and bound every complex a little too weakly.", "charges_and_bond_orders": "Charges, Wiberg's bond orders (both in intrinsic atomic orbitals) and frontier levels are ωB97M-V's in SMD. Atoms are numbered by their lines in that point's own structure, and angles are in degrees.", "free_energies": "A free energy adds to each method's energy the zero-point and thermal terms of a rigid rotor and harmonic oscillator, with Grimme's free-rotor entropy for soft modes, at 1 mol/L. Each state is the lowest arrangement that was found for it, with no symmetry number or entropy of conformers, so values are for one bond. Changes of conformer and of hydrogen bonds, the moves of protons away from an intermediate's centre or within the reactants' and products' complexes, and a metal's uptake of water are all taken to be fast.", "barriers_and_rates": "The barrier is the largest rise in free energy along the path, from the separate reactants, their complex, or any intermediate that is reached before that rise's top. B3LYP-D4, with estimated thermal terms, judges which minima off the path are so reached. But where such a minimum seemed deep enough to raise the barrier, and its way in lay within about 30 kJ/mol of that top, ωB97M-V at 25 °C settles it for all methods. Every method's barrier is along the path that is lowest by ωB97M-V, which needn't be its own lowest. Rates are Eyring's, with no tunnelling or recrossing. The continuum is that of pure water at 25 °C at every temperature, which is a rough stand-in for a hot or concentrated bath, and its own entropy is counted in the energy. Bringing molecules together costs a gas's entropy here, so a barrier from the separate reactants probably grows too fast with temperature, by roughly 15 kJ/mol in 100 K, and these rates give no reliable activation energy."}, "known_errors": "These calculations missed their check against measurements, in every method. On 31 measured rates of molecules in water, ωB97M-V's barriers are 13 kJ/mol (17%) off on average, which is over a hundredfold in rate. It orders 49 of 53 clearly different pairs of molecules' rates rightly, but its differences are about as far off as the measured ones are large. Against 19 etch rates of Si, Ge and their compounds, each taken as one site's barrier, it's 27 kJ/mol (30%) off, and orders only 16 of 21 clear pairs rightly, so it doesn't predict selectivities. Its 22 activation energies are 30 kJ/mol (51%) too low on average. No molecule tested an oxidation, fluoride's attack on Si, or any bond of Si or Ge but Si–O, and nothing tested HfO₂, ZrO₂, a low-k film or any III–V compound but AlN. For Si–N bonds, ωB97M-V's barriers are 38 kJ/mol (40%) too low on average against six etch rates of silicon nitride, and they wrongly make it faster than silica in dilute HF. Water's own path also runs in such a bath, so a barrier above water's doesn't mean that this etchant slows the step. In our own tests, three new searches in place of the one, with an earlier and less thorough way of following them up, moved 102 barriers by 4 kJ/mol (6%) on average, 13 of them by over 10, and by at most 26. Converging and vibrating the structures again in a triple-zeta basis on every atom moved 21 smaller cases' barriers by 1.2 kJ/mol (1.4%) on average, and by at most 4. The forces leave out the grid's response. Adding it, on a finer grid, moved 34 structures' free energies by 0.3 kJ/mol on average (0.4% of a typical barrier), and by at most 3.", "separate_reactants": {"about": "The zero of every level is the cluster alone at 1 mol/L, and the etchant together with its waters at 1 mol/L, each in the continuum.", "cluster": {"centre": "Si6", "centre's_charge": 1.92, "centre's_neighbours": [{"atoms": "Si6–N5", "group": "NH(Si), which leaves", "length_ang": 1.708, "bond_order": 0.77, "charge": -1.23, "hydrogen_bonds_accepted": 0}, {"atoms": "Si6–O7", "group": "OH", "length_ang": 1.647, "bond_order": 0.72, "charge": -0.89, "hydrogen_bonds_accepted": 1, "angle_from_the_leaving_atom": 103}, {"atoms": "Si6–O8", "group": "OH", "length_ang": 1.639, "bond_order": 0.75, "charge": -0.91, "hydrogen_bonds_accepted": 0, "angle_from_the_leaving_atom": 115}, {"atoms": "Si6–O9", "group": "OH", "length_ang": 1.639, "bond_order": 0.75, "charge": -0.91, "hydrogen_bonds_accepted": 0, "angle_from_the_leaving_atom": 114}], "highest_filled_eV": -10.229, "lowest_empty_eV": 0.48, "imaginary_modes_counted_as_real_per_cm": ["21i"]}, "etchant_with_its_waters": {"molecules": "OH⁻ + 3 H₂O", "highest_filled_eV": -9.85}}, "mechanism": "associative: the centre takes a new group, and the bond breaks afterwards", "lowest_path_found": [{"point": "the reactants' complex", "molecules": "Si₂H₆NO₆⁻ + 4 H₂O", "free_energy_at_25_C_kJ_per_mol": {"ωB97M-V": -15.8, "PBE0-D3(BJ)": -19.5, "r²SCAN-D4": -24.0, "LC-ωPBE-D3(BJ)": -9.5, "ωB97M-V in C-PCM": -22.2}, "energy_without_thermal_terms_by_ωB97M-V_kJ_per_mol": -103.1, "centre": "Si6", "centre's_charge": 1.89, "centre's_neighbours": [{"atoms": "Si6–N5", "group": "NH(Si), which leaves", "length_ang": 1.708, "bond_order": 0.78, "charge": -1.23, "hydrogen_bonds_accepted": 0}, {"atoms": "Si6–O7", "group": "OH", "length_ang": 1.642, "bond_order": 0.75, "charge": -0.95, "hydrogen_bonds_accepted": 0, "angle_from_the_leaving_atom": 115}, {"atoms": "Si6–O8", "group": "OH", "length_ang": 1.643, "bond_order": 0.73, "charge": -0.92, "hydrogen_bonds_accepted": 1, "angle_from_the_leaving_atom": 110}, {"atoms": "Si6–O9", "group": "OH", "length_ang": 1.648, "bond_order": 0.74, "charge": -0.92, "hydrogen_bonds_accepted": 0, "angle_from_the_leaving_atom": 106}]}, {"point": "saddle 1", "what": "Between the two ends of its descents, Si6–O10 forms and H15 moves from O10 to O3.", "unstable_mode_per_cm": "146i", "that_mode_mostly_changes": ["Si6–O10"], "free_energy_at_25_C_kJ_per_mol": {"ωB97M-V": 28.4, "PBE0-D3(BJ)": 32.1, "r²SCAN-D4": 24.2, "LC-ωPBE-D3(BJ)": 36.7, "ωB97M-V in C-PCM": 26.2}, "energy_without_thermal_terms_by_ωB97M-V_kJ_per_mol": -64.1, "centre": "Si6", "centre's_charge": 1.84, "centre's_neighbours": [{"atoms": "Si6–N5", "group": "NH(Si), which leaves", "length_ang": 1.715, "bond_order": 0.79, "charge": -1.22, "hydrogen_bonds_accepted": 0}, {"atoms": "Si6–O7", "group": "OH", "length_ang": 1.662, "bond_order": 0.73, "charge": -0.92, "hydrogen_bonds_accepted": 0, "angle_from_the_leaving_atom": 122}, {"atoms": "Si6–O8", "group": "OH", "length_ang": 1.68, "bond_order": 0.68, "charge": -0.89, "hydrogen_bonds_accepted": 1, "angle_from_the_leaving_atom": 119}, {"atoms": "Si6–O9", "group": "OH", "length_ang": 1.709, "bond_order": 0.63, "charge": -0.9, "hydrogen_bonds_accepted": 1, "angle_from_the_leaving_atom": 97}, {"atoms": "Si6–O10", "group": "OH₂", "length_ang": 2.236, "bond_order": 0.23, "charge": -0.76, "hydrogen_bonds_accepted": 0, "angle_from_the_leaving_atom": 85}], "other_changing_bonds": [{"atoms": "O3–H15", "length_ang": 1.515, "bond_order": 0.2}, {"atoms": "O10–H15", "length_ang": 1.033, "bond_order": 0.64}]}, {"point": "intermediate 1", "what": "an adduct", "molecules": "Si₂H₈NO₇⁻ + 3 H₂O", "free_energy_at_25_C_kJ_per_mol": {"ωB97M-V": 2.6, "PBE0-D3(BJ)": 6.6, "r²SCAN-D4": -0.1, "LC-ωPBE-D3(BJ)": 9.6, "ωB97M-V in C-PCM": -4.2}, "energy_without_thermal_terms_by_ωB97M-V_kJ_per_mol": -94.1, "centre": "Si6", "centre's_charge": 1.82, "centre's_neighbours": [{"atoms": "Si6–N5", "group": "NH(Si), which leaves", "length_ang": 1.754, "bond_order": 0.71, "charge": -1.21, "hydrogen_bonds_accepted": 0}, {"atoms": "Si6–O7", "group": "OH", "length_ang": 1.698, "bond_order": 0.69, "charge": -0.93, "hydrogen_bonds_accepted": 0, "angle_from_the_leaving_atom": 123}, {"atoms": "Si6–O8", "group": "OH", "length_ang": 1.716, "bond_order": 0.63, "charge": -0.89, "hydrogen_bonds_accepted": 1, "angle_from_the_leaving_atom": 120}, {"atoms": "Si6–O9", "group": "OH", "length_ang": 1.789, "bond_order": 0.54, "charge": -0.91, "hydrogen_bonds_accepted": 1, "angle_from_the_leaving_atom": 89}, {"atoms": "Si6–O10", "group": "OH", "length_ang": 1.798, "bond_order": 0.52, "charge": -0.9, "hydrogen_bonds_accepted": 1, "angle_from_the_leaving_atom": 91}]}, {"point": "saddle 2", "what": "Between the two ends of its descents, H27 moves from O13 to N5.", "unstable_mode_per_cm": "1071i", "that_mode_mostly_changes": ["O13–H27", "N5–H27"], "free_energy_at_25_C_kJ_per_mol": {"ωB97M-V": 31.6, "PBE0-D3(BJ)": 28.3, "r²SCAN-D4": 18.0, "LC-ωPBE-D3(BJ)": 34.3, "ωB97M-V in C-PCM": 24.8}, "energy_without_thermal_terms_by_ωB97M-V_kJ_per_mol": -50.6, "centre": "Si6", "centre's_charge": 1.84, "centre's_neighbours": [{"atoms": "Si6–N5", "group": "NH₂(Si), which leaves", "length_ang": 1.933, "bond_order": 0.48, "charge": -1.09, "hydrogen_bonds_accepted": 0}, {"atoms": "Si6–O7", "group": "OH", "length_ang": 1.69, "bond_order": 0.68, "charge": -0.93, "hydrogen_bonds_accepted": 0, "angle_from_the_leaving_atom": 86}, {"atoms": "Si6–O8", "group": "OH", "length_ang": 1.756, "bond_order": 0.59, "charge": -0.96, "hydrogen_bonds_accepted": 0, "angle_from_the_leaving_atom": 176}, {"atoms": "Si6–O9", "group": "OH", "length_ang": 1.708, "bond_order": 0.64, "charge": -0.9, "hydrogen_bonds_accepted": 1, "angle_from_the_leaving_atom": 88}, {"atoms": "Si6–O10", "group": "OH", "length_ang": 1.687, "bond_order": 0.69, "charge": -0.93, "hydrogen_bonds_accepted": 0, "angle_from_the_leaving_atom": 92}], "other_changing_bonds": [{"atoms": "N5–H27", "length_ang": 1.287, "bond_order": 0.44}, {"atoms": "O13–H27", "length_ang": 1.237, "bond_order": 0.41}]}, {"point": "intermediate 2", "what": "an adduct", "molecules": "Si₂H₈NO₇⁻ + 3 H₂O", "free_energy_at_25_C_kJ_per_mol": {"ωB97M-V": -12.4, "PBE0-D3(BJ)": -10.4, "r²SCAN-D4": -17.8, "LC-ωPBE-D3(BJ)": -7.6, "ωB97M-V in C-PCM": -14.6}, "energy_without_thermal_terms_by_ωB97M-V_kJ_per_mol": -101.9, "centre": "Si6", "centre's_charge": 1.86, "centre's_neighbours": [{"atoms": "Si6–N5", "group": "NH₂(Si), which leaves", "length_ang": 2.08, "bond_order": 0.37, "charge": -0.97, "hydrogen_bonds_accepted": 0}, {"atoms": "Si6–O7", "group": "OH", "length_ang": 1.731, "bond_order": 0.62, "charge": -0.96, "hydrogen_bonds_accepted": 0, "angle_from_the_leaving_atom": 174}, {"atoms": "Si6–O8", "group": "OH", "length_ang": 1.692, "bond_order": 0.66, "charge": -0.9, "hydrogen_bonds_accepted": 1, "angle_from_the_leaving_atom": 85}, {"atoms": "Si6–O9", "group": "OH", "length_ang": 1.68, "bond_order": 0.69, "charge": -0.93, "hydrogen_bonds_accepted": 0, "angle_from_the_leaving_atom": 82}, {"atoms": "Si6–O12", "group": "OH", "length_ang": 1.658, "bond_order": 0.74, "charge": -0.95, "hydrogen_bonds_accepted": 0, "angle_from_the_leaving_atom": 90}]}, {"point": "saddle 3", "what": "Between the two ends of its descents, Si6–N5 breaks.", "unstable_mode_per_cm": "159i", "that_mode_mostly_changes": ["N5–Si6"], "free_energy_at_25_C_kJ_per_mol": {"ωB97M-V": -11.4, "PBE0-D3(BJ)": -8.1, "r²SCAN-D4": -16.5, "LC-ωPBE-D3(BJ)": -3.5, "ωB97M-V in C-PCM": -15.3}, "energy_without_thermal_terms_by_ωB97M-V_kJ_per_mol": -95.8, "centre": "Si6", "centre's_charge": 1.89, "centre's_neighbours": [{"atoms": "Si6–N5", "group": "NH₂(Si), which leaves", "length_ang": 2.395, "bond_order": 0.22, "charge": -1.0, "hydrogen_bonds_accepted": 0}, {"atoms": "Si6–O7", "group": "OH", "length_ang": 1.695, "bond_order": 0.66, "charge": -0.94, "hydrogen_bonds_accepted": 0, "angle_from_the_leaving_atom": 174}, {"atoms": "Si6–O8", "group": "OH", "length_ang": 1.676, "bond_order": 0.68, "charge": -0.89, "hydrogen_bonds_accepted": 1, "angle_from_the_leaving_atom": 81}, {"atoms": "Si6–O9", "group": "OH", "length_ang": 1.663, "bond_order": 0.71, "charge": -0.92, "hydrogen_bonds_accepted": 0, "angle_from_the_leaving_atom": 78}, {"atoms": "Si6–O12", "group": "OH", "length_ang": 1.636, "bond_order": 0.78, "charge": -0.94, "hydrogen_bonds_accepted": 0, "angle_from_the_leaving_atom": 85}], "other_imaginary_modes_counted_as_real_per_cm": ["11i"]}, {"point": "the products' complex", "molecules": "SiH₄NO₃⁻ + SiH₄O₄ + 3 H₂O", "free_energy_at_25_C_kJ_per_mol": {"ωB97M-V": -61.8, "PBE0-D3(BJ)": -63.4, "r²SCAN-D4": -73.2, "LC-ωPBE-D3(BJ)": -55.2, "ωB97M-V in C-PCM": -68.7}, "energy_without_thermal_terms_by_ωB97M-V_kJ_per_mol": -145.0, "centre": "Si6", "centre's_charge": 1.93, "centre's_neighbours": [{"atoms": "Si6–N5", "group": "NH₂(Si), which leaves", "length_ang": 3.658, "bond_order": 0, "charge": -1.02, "hydrogen_bonds_accepted": 1}, {"atoms": "Si6–O7", "group": "OH", "length_ang": 1.64, "bond_order": 0.74, "charge": -0.92, "hydrogen_bonds_accepted": 0}, {"atoms": "Si6–O8", "group": "OH", "length_ang": 1.642, "bond_order": 0.74, "charge": -0.95, "hydrogen_bonds_accepted": 0}, {"atoms": "Si6–O9", "group": "OH", "length_ang": 1.632, "bond_order": 0.77, "charge": -0.96, "hydrogen_bonds_accepted": 0}, {"atoms": "Si6–O12", "group": "OH", "length_ang": 1.639, "bond_order": 0.74, "charge": -0.93, "hydrogen_bonds_accepted": 1}]}], "barrier": {"at_25_C_kJ_per_mol": {"ωB97M-V": 47.5, "PBE0-D3(BJ)": 51.6, "r²SCAN-D4": 48.2, "LC-ωPBE-D3(BJ)": 46.2, "ωB97M-V in C-PCM": 48.4}, "range_over_the_methods_kJ_per_mol": 5.4, "that_range_as_percent_of_ωB97M-V's_barrier": 11, "by_ωB97M-V_it_runs": "from the reactants' complex to saddle 2", "its_parts_by_ωB97M-V_kJ_per_mol": {"energy_in_a_vacuum": 52.7, "the_continuum": -0.2, "zero_point_energy": -8.8, "thermal_enthalpy": -3.3, "minus_T_times_entropy": 7.0}, "the_same_rise_by_the_structures'_B3LYP-D4_kJ_per_mol": 68.3}, "rates": [{"celsius": 25, "barrier_by_ωB97M-V_kJ_per_mol": 47.5, "log10_of_the_rate_per_second_with_1_mol_per_L_of_etchant": {"ωB97M-V": 4.5, "PBE0-D3(BJ)": 3.8, "r²SCAN-D4": 4.3, "LC-ωPBE-D3(BJ)": 4.7, "ωB97M-V in C-PCM": 4.3}, "log10_of_the_dilute_rate_constant_from_the_separate_reactants_by_ωB97M-V_L_per_mol_s": 7.2}, {"celsius": 80, "barrier_by_ωB97M-V_kJ_per_mol": 48.6, "log10_of_the_rate_per_second_with_1_mol_per_L_of_etchant": {"ωB97M-V": 5.7, "PBE0-D3(BJ)": 5.1, "r²SCAN-D4": 5.6, "LC-ωPBE-D3(BJ)": 5.5, "ωB97M-V in C-PCM": 5.6}}], "net_reaction": {"about": "That bond's reaction with the neutral reagent, between separate molecules in the continuum with no explicit water, each at 1 mol/L but for water, which is pure. Against eight measured equilibria, ωB97M-V's net reactions are 28 kJ/mol (109%) too favourable for the four in which HF replaces a borate's OH, and 6 (47%) off on average for the rest.", "smiles": "O + O[Si](O)(O)N[Si](O)(O)O >> N[Si](O)(O)O + O[Si](O)(O)O", "free_energy_at_25_C_kJ_per_mol": {"ωB97M-V": -41.4, "PBE0-D3(BJ)": -37.3, "r²SCAN-D4": -42.6, "LC-ωPBE-D3(BJ)": -37.7, "CCSD(T)": -40.2, "ωB97M-V in C-PCM": -44.0}, "energy_without_thermal_terms_by_ωB97M-V_kJ_per_mol": -20.2}, "other_saddles_or_held_points": {"about": "These are the structures' own B3LYP-D4 energies, with no thermal terms, above the reactants' complex. None is on the paths above.", "list": [{"between": ["the reactants' complex", "an adduct"], "is_a_saddle": true, "energy_kJ_per_mol": 89.5, "changing_bonds_ang": ["Si–O 2.34"]}, {"between": ["the products' complex", "an adduct"], "is_a_saddle": true, "energy_kJ_per_mol": 93.0, "changing_bonds_ang": ["N–Si 2.39", "O–H 1.03", "O–H 1.52"]}, {"between": ["the reactants' complex", "intermediate 2"], "is_a_saddle": true, "energy_kJ_per_mol": 97.9, "changing_bonds_ang": ["Si–O 1.95", "O–H 1.18", "O–H 1.05", "O–H 1.48", "O–H 1.25"]}]}, "starts_in_the_search": 9386, "series": ["Si(OH)₃ bound to N, in which what changes is the group that leaves", "M(OH)₃–NHM(OH)₃, in which what changes is the element M", "Si(OH)₃–NHSi(OH)₃ with each etchant"], "structures_ang": {"the separate cluster": ["O -0.896 0.297 1.940", "Si 0.588 0.713 1.385", "O 0.859 2.322 1.573", "O 1.784 0.120 2.341", "N 0.717 0.187 -0.244", "Si -0.351 -0.601 -1.319", "O -1.670 -0.917 -0.385", "O -0.733 0.260 -2.660", "O 0.286 -1.947 -2.003", "H -1.456 -0.188 1.298", "H 0.291 2.936 1.086", "H 1.889 -0.842 2.390", "H 1.627 0.395 -0.664", "H -2.486 -1.257 -0.782", "H -1.093 1.152 -2.542", "H 0.642 -2.630 -1.414"], "the reactants' complex": ["O -0.422 1.829 1.456", "Si -1.332 1.209 0.189", "O -0.629 1.422 -1.217", "O -2.783 2.012 0.353", "N -1.637 -0.444 0.604", "Si -0.663 -1.846 0.640", "O 0.179 -2.080 2.030", "O 0.447 -1.797 -0.571", "O -1.694 -3.125 0.509", "O -0.313 -0.586 -2.805", "O 1.636 0.191 2.420", "O 2.750 -0.251 -0.073", "O 1.905 2.079 -1.274", "H -0.096 2.735 1.347", "H -1.174 -0.874 -3.143", "H -3.400 1.939 -0.390", "H -2.494 -0.550 1.152", "H 0.752 -1.311 2.290", "H 0.150 -1.445 -1.459", "H -1.356 -4.006 0.730", "H -0.502 0.237 -2.236", "H 2.156 0.088 1.585", "H 0.930 0.829 2.171", "H 2.007 -0.855 -0.290", "H 2.516 0.589 -0.539", "H 2.148 2.153 -2.209", "H 0.918 1.856 -1.272"], "saddle 1": ["O 0.387 -3.646 0.048", "Si 0.240 -2.061 0.551", "O 1.500 -1.515 1.365", "O -1.160 -2.194 1.427", "N -0.040 -1.039 -0.822", "Si 0.515 0.469 -1.418", "O 1.460 0.571 -2.781", "O 0.709 1.748 -0.344", "O -0.950 0.942 -2.160", "O 2.469 -0.094 -0.488", "O -1.921 0.340 2.179", "O 0.818 0.909 2.354", "O -2.869 1.371 -0.234", "H 1.152 -3.840 -0.511", "H 2.214 -0.669 0.331", "H -1.519 -1.325 1.733", "H -0.888 -1.309 -1.325", "H 2.385 0.321 -2.644", "H -0.028 2.377 -0.375", "H -0.883 1.641 -2.826", "H 2.912 0.692 -0.135", "H -2.219 0.747 1.332", "H -0.990 0.642 2.300", "H 1.106 -0.016 2.116", "H 0.847 1.359 1.483", "H -3.032 2.325 -0.191", "H -2.217 1.256 -0.968"], "intermediate 1": ["O 0.356 -3.690 0.051", "Si 0.210 -2.103 0.499", "O 1.551 -1.590 1.309", "O -1.079 -2.195 1.506", "N -0.025 -1.040 -0.814", "Si 0.722 0.459 -1.336", "O 1.438 0.642 -2.865", "O 0.741 1.825 -0.298", "O -0.843 0.952 -2.050", "O 2.290 -0.039 -0.611", "O -1.945 0.284 2.156", "O 0.735 1.072 2.360", "O -2.810 1.283 -0.269", "H 1.047 -3.897 -0.596", "H 2.056 -0.978 0.689", "H -1.459 -1.316 1.779", "H -0.924 -1.184 -1.272", "H 2.382 0.429 -2.851", "H -0.038 2.387 -0.414", "H -0.765 1.660 -2.704", "H 2.869 0.710 -0.412", "H -2.247 0.672 1.298", "H -1.046 0.660 2.301", "H 1.088 0.164 2.294", "H 0.793 1.405 1.431", "H -3.010 2.229 -0.224", "H -2.089 1.200 -0.956"], "saddle 2": ["O -0.058 1.629 -1.498", "Si -0.357 1.624 0.118", "O 0.568 2.791 0.805", "O -1.917 1.962 0.464", "N 0.101 0.051 0.712", "Si 1.949 -0.513 0.747", "O 1.380 -1.910 1.509", "O 3.589 -1.132 0.848", "O 2.293 0.871 1.688", "O 2.081 -0.337 -0.925", "O -3.528 -0.175 0.067", "O -1.388 -0.250 -2.877", "O -1.358 -1.543 -0.583", "H -0.600 1.021 -2.073", "H 1.353 2.376 1.236", "H -2.579 1.230 0.328", "H -0.248 -0.063 1.670", "H 2.097 -2.531 1.703", "H 4.203 -0.695 0.242", "H 3.224 0.926 1.946", "H 1.379 0.176 -1.358", "H -3.922 -0.482 0.897", "H -2.796 -0.827 -0.138", "H -2.314 -0.045 -3.077", "H -1.417 -0.859 -2.079", "H -1.146 -2.476 -0.438", "H -0.590 -0.820 0.064"], "intermediate 2": ["O 1.189 1.977 -1.037", "Si 0.000 1.671 0.051", "O -0.386 3.117 0.749", "O -1.294 0.930 -0.481", "N 0.727 0.631 1.329", "Si 0.731 -1.448 1.267", "O 0.829 -3.173 1.369", "O 1.974 -1.261 0.133", "O 1.112 -1.269 2.894", "O -3.770 1.609 0.218", "O -1.143 -0.435 -2.753", "O -0.830 -1.421 0.711", "O 1.614 -0.297 -2.457", "H 1.747 -0.754 -1.597", "H 0.336 3.691 1.044", "H 1.205 -2.123 3.341", "H 1.700 0.901 1.503", "H 0.412 -3.635 0.629", "H 2.413 -2.106 -0.044", "H 0.248 0.825 2.214", "H -4.219 0.767 0.380", "H -1.463 0.123 -3.476", "H -1.252 0.118 -1.924", "H -2.838 1.353 -0.037", "H -1.130 -0.574 0.285", "H 0.661 -0.441 -2.672", "H 1.428 1.224 -1.639"], "saddle 3": ["O 1.129 2.036 -1.067", "Si -0.002 1.717 0.088", "O -0.478 3.187 0.690", "O -1.279 0.900 -0.396", "N 0.799 0.764 1.338", "Si 0.753 -1.629 1.252", "O 0.806 -3.320 1.360", "O 1.979 -1.352 0.144", "O 1.132 -1.340 2.846", "O -3.765 1.645 0.157", "O -1.175 -0.414 -2.690", "O -0.778 -1.435 0.707", "O 1.585 -0.298 -2.413", "H 1.722 -0.765 -1.560", "H 0.211 3.787 1.010", "H 1.213 -2.156 3.363", "H 1.789 0.986 1.458", "H 0.399 -3.796 0.622", "H 2.484 -2.158 -0.047", "H 0.367 0.887 2.257", "H -4.280 0.827 0.123", "H -1.498 0.161 -3.400", "H -1.264 0.126 -1.849", "H -2.826 1.362 -0.046", "H -1.038 -0.552 0.305", "H 0.629 -0.432 -2.622", "H 1.384 1.261 -1.630"], "the products' complex": ["O 1.544 2.000 -0.637", "Si 0.369 1.730 0.492", "O -0.126 3.236 0.985", "O -0.903 0.918 -0.026", "N 1.159 0.830 1.768", "Si -0.054 -2.394 0.538", "O 0.001 -3.769 1.430", "O -0.296 -2.837 -1.024", "O -1.240 -1.412 1.079", "O -3.302 2.045 -0.232", "O -0.582 -0.422 -2.287", "O 1.402 -1.658 0.687", "O 2.193 -0.443 -1.791", "H 2.076 -0.982 -0.980", "H 0.548 3.834 1.342", "H -1.193 -0.475 0.691", "H 2.063 1.199 2.070", "H -0.712 -4.417 1.327", "H -0.463 -2.072 -1.628", "H 0.596 0.665 2.606", "H -3.283 2.835 0.329", "H -0.766 0.162 -1.489", "H -1.226 -0.179 -2.968", "H -2.389 1.648 -0.140", "H 1.386 -0.752 1.145", "H 1.306 -0.474 -2.209", "H 1.891 1.186 -1.077"]}, "run_times": ["search by a learned potential (OrbMol-v2) plus a model of solvation (27 atoms): 785 s on 32 vCPUs (Intel Xeon).", "convergence of saddles, with the descents to their ends, by B3LYP-D4 in C-PCM water, in PySCF, 7 runs (27 atoms): 582 to 1,195 s each on 8 vCPUs (AMD EPYC, Intel Xeon).", "relaxation of the lowest candidates by B3LYP-D4 in C-PCM water, in PySCF, 5 runs (16 to 27 atoms): 183 to 485 s each on 8 vCPUs (AMD EPYC).", "vibrations by B3LYP-D4 in C-PCM water, in PySCF, 7 runs (27 atoms): 426 to 688 s each on 32 vCPUs (AMD EPYC, Intel Xeon).", "search by a learned potential (OrbMol-v2) plus a model of solvation, 2 runs (11 to 16 atoms): 177 to 298 s each on 16 vCPUs (AMD EPYC).", "vibrations by B3LYP-D4 in C-PCM water, in PySCF (16 atoms): 183 s on 16 vCPUs (AMD EPYC).", "relaxation of the lowest candidates by B3LYP-D4 in C-PCM water, in PySCF, 4 runs (3 to 11 atoms): 17 to 108 s each on 4 vCPUs (AMD EPYC).", "vibrations by B3LYP-D4 in C-PCM water, in PySCF, 4 runs (3 to 11 atoms): 7 to 106 s each on 4 vCPUs (AMD EPYC).", "search by a learned potential (OrbMol-v2) plus a model of solvation, 3 runs (3 to 10 atoms): 10 to 237 s each on 4 vCPUs (AMD EPYC).", "def2-TZVPD single points in PySCF, in four functionals in SMD water, and in ωB97M-V also in C-PCM and a vacuum, 7 runs (27 atoms): 484 to 672 s each on 8 vCPUs (AMD EPYC, Intel Xeon).", "def2-TZVPD single points in PySCF, in four functionals in SMD water, and in ωB97M-V also in C-PCM and a vacuum, 5 runs (3 to 16 atoms): 18 to 315 s each on 4 vCPUs (AMD EPYC, Intel Xeon)."]}